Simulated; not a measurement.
{"formula": "Eu2SiSe4", "space_group": "P2_1/m", "property": "relaxed structure and formation energy", "method": {"name": "r²SCAN+rVV10", "program": "dft"}, "notes": ["A learned potential took the relaxation's first steps, and DFT finished it. No distortion of lower symmetry was looked for, except any that an order of spins or orbitals brings, so the crystal may be unstable against one.", "The hull is built from a list of measured and predicted phases of these elements, in the same method. Most of those were relaxed by a learned potential and then loosely by DFT, which in a few left the potential's cell as it was.", "A label such as Eu1 counts that element's sites, in the structure's order.", "r²SCAN can make the volume of a compound of divalent Eu 5% too small.", "r²SCAN+rVV10 can choose the wrong magnetic order, or give one to a crystal that really has none."], "caution": "Some of these results are doubtful; see the notes after them.", "structure": {"cell": {"a": 6.822, "b": 6.859, "c": 8.308, "beta": 107.9}, "sites": [["Eu", "2e", 0.2262, 0.25, 0.0553], ["Eu", "2e", 0.2614, 0.25, 0.5662], ["Si", "2e", 0.7759, 0.25, 0.1984], ["Se", "2e", 0.5867, 0.25, 0.3806], ["Se", "2e", 0.6006, 0.25, 0.9188], ["Se", "4f", 0.0022, 0.0046, 0.7414]], "relaxed_in": "r²SCAN+rVV10", "before_relaxation": {"source": "a calculated one from the Open Quantum Materials Database", "space_group": "P2_1/m", "cell": {"a": 6.829, "b": 6.897, "c": 8.315, "beta": 107.84}, "sites": [["Eu", "2e", 0.2246, 0.25, 0.0544], ["Eu", "2e", 0.2545, 0.25, 0.5642], ["Si", "2e", 0.7717, 0.25, 0.1974], ["Se", "2e", 0.5812, 0.25, 0.3803], ["Se", "2e", 0.5956, 0.25, 0.9168], ["Se", "4f", 0.003, 0.0044, 0.7416]]}}, "values": {"formation_energy_eV_per_atom": -1.565, "energy_above_hull_meV_per_atom": 60, "cohesive_energy_eV_per_atom": 4.48, "band_gap_eV": 0.17, "gap_is_direct": false, "least_direct_gap_eV": 0.21, "density_g_per_cm3": 5.82, "volume_Å3_per_atom": 26.42, "magnetic_order": "ferromagnetic", "kind_of_order_is_decided_in_this_method": false, "net_moment_μB_per_formula_unit": 14.0, "dimensions_of_bonding": 3, "is_polar": false, "nearest_neighbours_Å": {"Si–Se": 2.26, "Eu–Se": 3.04}, "neighbours": {"Eu1": "8 Se (6 at 3.04 to 3.15 and 2 at 3.61 Å) and 2 Si at 3.57 and 3.62 Å [1 more Se at 4.07 Å]", "Eu2": "8 Se (6 at 3.07 to 3.16 and 2 at 3.57 Å)", "Si": "4 Se (3 at 2.26 and 1 at 2.27 Å) [SiSe₄ tetrahedron, angles 101 to 117°]", "Se1": "1 Si at 2.27 Å and 4 Eu (1 at 3.04, 1 at 3.07 and 2 at 3.57 Å)", "Se2": "1 Si at 2.26 Å and 4 Eu (1 at 3.10, 1 at 3.13 and 2 at 3.61 Å)", "Se3": "1 Si at 2.26 Å and 4 Eu at 3.09 to 3.16 Å"}, "lowest_mixture_of_other_formulas": [{"formula": "Eu3Si2Se7", "space_group": "P3", "share_of_atoms": 0.857, "formation_energy_eV_per_atom": -1.503, "structure_is_from": "our own calculations"}, {"formula": "EuSe", "space_group": "Fm-3m", "share_of_atoms": 0.143, "formation_energy_eV_per_atom": -2.353, "structure_is_from": "the Materials Project"}], "energy_above_that_mixture_meV_per_atom": 60}, "notes_on_the_results": {"notes": ["Through its 8 Se, Eu1 shares faces with 2 Eu, edges with 6 Eu and 4 Si, and corners with 6 Eu. Through its 8 Se, Eu2 shares faces with 2 Eu, edges with 6 Eu and 3 Si, and corners with 6 Eu and 2 Si. Through its 4 Se, Si shares edges with 7 Eu, and corners with 2 Eu.", "The formation energy is relative to distorted bcc Eu (antiferromagnetic in r²SCAN+rVV10), diamond Si and trigonal Se.", "Learned potentials relaxed some other structures of this formula and put them higher, and DFT didn't calculate them, so one may still be lower. The nearest is in space group Pnma, and is estimated to lie about 30 meV per atom higher.", "The relaxed crystal is itself among the listed phases, one built by analogy with a form of Ba₂SiSe₄.", "The magnetic order is undecided, since the lowest states are too close to rank with confidence.", "The gap depends on the order: in r²SCAN+rVV10 and on the same k-points, another state, with opposed spins and no net moment, has a gap that is 0.18 eV wider.", "The band gap is indirect, from Γ to the zone-boundary point k = (0.5, 0, 0). Both edges of the gap belong to the majority spin. The least direct gap within one spin lies at the zone-boundary point k = (0.5, 0, 0). r²SCAN puts europium's filled 4f states too high, so the real gap may be much wider than r²SCAN's. Here k is in the reciprocal axes of the conventional cell."], "on_the_method": {"known_error": "On compounds with a large volume per atom in our tests, it missed measured formation enthalpies by 0.06 eV per atom and volumes by 1.7% on average. Its competing phases and elements may have used any of our builds. Put on one zero, their energies agreed within 0.13 meV per atom in nine of ten, but about one magnetic run in fifty ended in another state."}}, "run_times": {"relaxation_and_ground_state": ["The learned potential PET-OMat, first guess at the structure, which DFT may not use (14 atoms): 9 s on 4 vCPUs (AMD EPYC).", "r²SCAN+rVV10 single point (14 atoms, 24 k-points, spin-polarised): 41 s on 4 vCPUs (Intel Xeon).", "r²SCAN+rVV10 single point, 37 runs (spin-polarised): from 10 s (14 atoms, 60 k-points, light settings) to 42 s (28 atoms, 60 k-points) on 16 vCPUs, summing to 15 min.", "r²SCAN+rVV10 relaxation (14 atoms, 60 k-points, spin-polarised, 6 steps): 40 s on 16 vCPUs (Intel Xeon).", "r²SCAN+rVV10 single point with band energies, 2 runs (14 atoms, 120 k-points, spin-polarised): 54 s (bands at 21 k-points) and 65 s (bands at 130 k-points) on 16 vCPUs (Intel Xeon).", "Together these used 4.6 vCPU-hours."]}}